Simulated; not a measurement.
{"formula": "Ti5CN4", "space_group": "R-3m", "property": "band gap", "method": {"name": "HSE06, without phonons or spin–orbit coupling", "program": "dft", "known_error": "In our tests HSE06 closed several narrow gaps, of up to 0.3 eV, and an optical one of 0.75 eV. A zero can also be false where the real crystal has a lower symmetry."}, "notes": ["The calculation keeps the crystal's symmetry, so it could miss a gap that needs orbitals or charges to order, or atoms to pair."], "structure": {"cell": {"a": 3.007, "c": 36.798}, "sites": [["Ti", "3a", 0, 0, 0], ["Ti", "6c", 0, 0, 0.1998], ["Ti", "6c", 0, 0, 0.3994], ["C", "3b", 0, 0, 0.5], ["N", "6c", 0, 0, 0.0988], ["N", "6c", 0, 0, 0.3001]], "relaxed_in": "r²SCAN", "starting_structure": "a calculated one from the Materials Project"}, "values": {"band_gap_eV": 0.0}, "ground_state": {"method": "r²SCAN", "program": "dft", "energy_above_hull_meV_per_atom": 11, "band_gap_eV": 0.0, "magnetic_order": "none"}, "run_times": {"this_property": ["HSE06 single point with band energies (10 atoms, 196 k-points, bands at 8 k-points): 21 min on 16 vCPUs (AMD EPYC).", "HSE06 single point (10 atoms, 196 k-points): 13 min on 16 vCPUs (AMD EPYC).", "Together these used 9.1 vCPU-hours."]}}